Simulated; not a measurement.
{"formula": "Rb2PbCuF6", "space_group": "I4/m", "property": "band gap", "method": {"name": "HSE06, without phonons or spin–orbit coupling, but for the values that name the coupling", "program": "dft", "known_error": "In our tests on 44 magnetic insulators of 3d metals, HSE06 missed the measured gap, mostly an edge of absorption, by 0.7 eV on average, and was usually too wide."}, "notes": ["Whether the gap is direct is judged in the zone of the magnetic cell, which is twice as large as the crystal's primitive cell and folds its bands.", "Excitations within a partly filled d shell can absorb light far below this gap.", "That is with the moments along c, and is only an estimate, since a magnet's band edges may be other states in the two methods.", "The remaining notes are on the crystal's structure and ground state.", "r²SCAN can choose the wrong magnetic order, or give one to a crystal that really has none."], "structure": {"cell": {"a": 6.033, "c": 9.469}, "sites": [["Rb", "4d", 0, 0.5, 0.25], ["Pb", "2a", 0, 0, 0], ["Cu", "2b", 0, 0, 0.5], ["F", "4e", 0, 0, 0.2525], ["F", "8h", 0.231, 0.3294, 0]], "relaxed_in": "r²SCAN", "starting_structure": "a calculated one from the Open Quantum Materials Database"}, "values": {"band_gap_eV": 3.8, "gap_type": "indirect, but nearly direct", "least_direct_gap_eV": 3.81, "band_gap_with_spin_orbit_eV": 3.77, "sizes_of_the_largest_moments_within_atomic_spheres_μB": {"Cu": 0.82}}, "ground_state": {"method": "r²SCAN", "program": "dft", "energy_above_hull_meV_per_atom": 39, "band_gap_eV": 1.18, "band_gap_with_spin_orbit_eV": 1.15, "magnetic_order": "antiferromagnetic"}, "notes_on_the_results": {"notes": ["The gap with spin–orbit coupling is HSE06's, less the 0.03 eV that the coupling takes from the gap in r²SCAN on this structure."]}, "run_times": {"this_property": ["HSE06 single point with band energies (20 atoms, 24 k-points, bands at 5 k-points, spin-polarised): 30 s on 16 vCPUs (AMD EPYC)."]}}